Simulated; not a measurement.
{"formula": "K2NiZr2F12·6H2O", "space_group": "P2_1/c", "property": "refractive index and optical absorption", "method": {"name": "r²SCAN+U by independent particles, moved to HSE06's gap, without excitons, local fields, phonons or spin–orbit coupling", "program": "dft", "known_error": "We have no test on magnets, and in our tests on 54 other crystals with direct gaps over 1.2 eV, it missed the refractive index measured below the gap by 3% on average."}, "notes": ["In a magnet one shift for all transitions is crude, and those within an ion's own shell, which colour many such crystals, are missing.", "The onsets share the error of HSE06's gap. In our tests on 44 magnetic insulators of 3d metals, HSE06 missed the measured gap, mostly an edge of absorption, by 0.7 eV on average, and was usually too wide.", "Coordinates of k are in the reciprocal axes of the conventional cell.", "The remaining notes are on the crystal's structure and ground state.", "In our tests on five chlorides and bromides, the gap in r²SCAN with a U was up to 1.5 eV too narrow. We have tested no fluoride, whose gap may be several eV too narrow.", "r²SCAN+U can choose the wrong magnetic order, or give one to a crystal that really has none."], "caution": "The crystal's structure or ground state is in some doubt; see the notes after the results.", "values": {"refractive_index_at_long_wavelengths": 1.47, "electronic_permittivity": 2.16, "refractive_index_at_589_nm": 1.48, "refractive_index_at_589_nm_by_polarisation": {"at 47° from c": 1.47, "along b": 1.48, "at 24° from a": 1.49}, "birefringence_at_long_wavelengths": 0.019, "birefringence_at_589_nm": 0.02, "abbe_number": 79, "onset_of_direct_absorption_at_1_per_μm_eV": 7.4, "onset_above_band_gap_eV": 0.87, "onset_of_direct_absorption_at_10_per_μm_eV": 7.52, "direct_absorption_at_589_nm_per_μm": 0, "efficiency_of_an_ideal_solar_cell_0.5_μm_thick_by_direct_absorption_percent": 0.0}, "structure": {"cell": {"a": 6.549, "b": 9.956, "c": 12.871, "beta": 113.65}, "sites": [["K", "4e", 0.3805, 0.2202, 0.4154], ["Ni", "2a", 0, 0, 0], ["Zr", "4e", 0.1879, 0.0147, 0.6479], ["O", "4e", 0.0841, 0.6172, 0.644], ["O", "4e", 0.1827, 0.6262, 0.4402], ["O", "4e", 0.2829, 0.1152, 0.0717], ["H", "4e", 0.0818, 0.6938, 0.3907], ["H", "4e", 0.1147, 0.5695, 0.7148], ["H", "4e", 0.1916, 0.6906, 0.66], ["H", "4e", 0.2375, 0.5734, 0.3926], ["H", "4e", 0.2672, 0.1814, 0.1242], ["H", "4e", 0.4141, 0.0613, 0.1167], ["F", "4e", 0.0324, 0.6166, 0.0054], ["F", "4e", 0.0782, 0.0328, 0.3176], ["F", "4e", 0.1568, 0.2126, 0.6901], ["F", "4e", 0.3489, 0.665, 0.1936], ["F", "4e", 0.3589, 0.0277, 0.8238], ["F", "4e", 0.4278, 0.0699, 0.6002]], "relaxed_in": "r²SCAN+U (U = 2.4 eV on Ni)", "starting_structure": "a measured one from the Crystallography Open Database"}, "ground_state": {"method": "r²SCAN+U", "program": "dft", "energy_above_hull_meV_per_atom": 0, "magnetic_order": "ferromagnetic", "kind_of_order_is_decided_in_this_method": false}, "notes_on_the_results": {"notes": ["Every transition is moved up by 1.11 eV, which makes the least direct gap 6.57 eV, as in HSE06. The band gap in HSE06 is 6.53 eV, and without a phonon or the flip of a spin nothing is absorbed between the two.", "The transition across r²SCAN+U's least direct gap, at the zone-boundary point k = (0.5, 0, 0), is forbidden or nearly so: its Kane energy 2|p|²/m is under 0.01 eV. The first transition at that point whose mean Kane energy is 1 eV or more lies 2.30 eV higher.", "Direct absorption that is under 1 per μm, but can still matter in a thick piece, begins at the least direct gap of 6.57 eV.", "The polarisations' onsets lie close together: their spread, from where one reaches 1 per μm to where all do, is 0.02 eV.", "Up to 14 eV, the mean ε₂, smoothed by 0.1 eV, has 5 peaks, of which the lowest in energy and the most prominent are 0.21 at 7.5 eV, 2.2 at 9.4 eV, 1.6 at 11.0 eV and 2.6 at 11.9 eV.", "The remaining notes are on the crystal's structure and ground state.", "The magnetic order is undecided, since the lowest states are too close to rank with confidence."]}, "run_times": {"this_property": ["HSE06 single point with band energies (70 atoms, 12 k-points, bands at 6 k-points, spin-polarised): 82 s on 32 vCPUs (AMD EPYC).", "r²SCAN+U single point with independent-particle optics (70 atoms, 60 k-points, 30-point k-mesh for the optics, 403 bands, k·p interpolation between the k-points, spin-polarised): 2.9 min on 16 vCPUs (AMD EPYC).", "r²SCAN+U single point with independent-particle optics (70 atoms, 60 k-points, 1 k-point for the optics, 148 empty bands, spin-polarised): 4.4 min on 16 vCPUs (AMD EPYC).", "Together these used 2.7 vCPU-hours."]}}